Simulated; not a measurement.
{"formula": "RbPuSn2Br8", "space_group": "P-1", "property": "effective masses", "method": {"name": "r²SCAN+rVV10 without spin–orbit coupling or phonons, as the bare bands' conductivity masses, averaged over each edge's carriers at 300 K", "program": "The DFT code and BoltzTraP2 26.3.1"}, "notes": ["A carrier's mass is the harmonic mean over directions.", "The distance to the next band is the least at one k-point, among the states within 0.1 eV of the edge.", "A density-of-states mass is that of one band with both spins which would hold as many carriers.", "The moments are held in their order, which a real crystal may have lost at 300 K. Another order, even of nearly the same energy, can halve or double a heavy mass.", "Values are capped at 50 mₑ. A heavier mass is only rough, and the interpolation's noise can make it far too light.", "In reality an actinide's 5f bands are much changed by spin–orbit coupling and by correlation, which are left out, so the figures for any edge that is made of them are only a rough guide.", "Coordinates of k are in the reciprocal axes of the conventional cell.", "The remaining notes are on the crystal's structure and ground state.", "A partly filled 5f shell has several states in r²SCAN, and a calculation can end in one that is up to 0.1 eV per atom above the lowest, with another gap and another ranking of the magnetic orders. An order of the 5f electrons can distort a crystal far more here than it really does: in our tests it strained a cubic one by 3.5%.", "r²SCAN puts the filled 5f levels of plutonium too high and the empty ones too low, so the real gap may be much wider than r²SCAN's, as it was by 1.5 to 2 eV in our tests of three dioxides.", "With spin–orbit coupling a gap in r²SCAN+rVV10 is usually too narrow, so it needn't be nearer the real one than the gap without.", "r²SCAN+rVV10 can choose the wrong magnetic order, or give one to a crystal that really has none."], "caution": "Some of these results are doubtful; see the notes after them.", "structure": {"cell": {"a": 9.478, "b": 10.783, "c": 9.82, "alpha": 67.34, "beta": 93.92, "gamma": 69.8}, "sites": [["Rb", "2i", 0.1182, 0.4879, 0.7558], ["Pu", "1b", 0, 0, 0.5], ["Pu", "1d", 0.5, 0, 0], ["Sn", "2i", 0.1701, 0.7651, 0.1286], ["Sn", "2i", 0.4271, 0.2614, 0.3779], ["Br", "2i", 0.1261, 0.9669, 0.2539], ["Br", "2i", 0.1578, 0.1925, 0.4633], ["Br", "2i", 0.1805, 0.1345, 0.8705], ["Br", "2i", 0.2253, 0.5586, 0.4143], ["Br", "2i", 0.248, 0.4645, 0.0984], ["Br", "2i", 0.2686, 0.753, 0.7174], ["Br", "2i", 0.4629, 0.0521, 0.2671], ["Br", "2i", 0.4898, 0.7182, 0.1726]], "relaxed_in": "r²SCAN+rVV10", "starting_structure": "a calculated one from the Alexandria database"}, "values": {"electron_mass_mₑ": "over 50", "electron_masses_by_direction_mₑ": {"at 5° from a": 32, "at 16° from b": "over 50", "at 5° from the normal to the ab plane": "over 50"}, "electron_density_of_states_mass_mₑ": 10, "effective_density_of_conduction_states_at_300_K_per_cm3": 8.5e+20, "conduction_bottom_at": "Γ", "distance_to_the_next_conduction_band_of_its_spin_eV": 0.01, "distance_to_the_conduction_bottom_of_the_other_spin_eV": 1.54, "hole_mass_mₑ": "over 50", "hole_masses_by_direction_mₑ": {"at 13° from a": "over 50", "at 7° from b": "over 50", "normal to the ab plane": "over 50"}, "hole_density_of_states_mass_mₑ": 12, "effective_density_of_valence_states_at_300_K_per_cm3": 1e+21, "valence_top_at": "zone-boundary point k = (0.5, 0.5, 0.5)", "distance_to_the_next_valence_band_of_its_spin_eV": 0.15, "distance_to_the_valence_top_of_the_other_spin_eV": 1.03}, "ground_state": {"method": "r²SCAN+rVV10", "program": "dft", "energy_above_hull_meV_per_atom": 68, "magnetic_order": "ferromagnetic", "kind_of_order_is_decided_in_this_method": false}, "notes_on_the_results": {"notes": ["Electrons, whose edge lies at Γ: 31.8 mₑ at 5° from a, 180 at 16° from b and 990 at 5° from the normal to the ab plane, with a harmonic mean of 79. Their density-of-states mass, that of one band with both spins which would hold as many carriers as all their valleys do, is 10.4 mₑ. At the edge's own wavevector, the next band of its spin lies 0.04 eV higher. Among the states within 0.1 eV of the edge, that vertical distance falls to about 0.01 eV. The other spin's edge lies about 1.54 eV higher.", "The valence band comes within 0.02 eV of its top at Γ too.", "Holes, whose edge lies at the zone-boundary point k = (0.5, 0.5, 0.5): 700 mₑ at 13° from a, 2600 at 7° from b and 38000 normal to the ab plane, with a harmonic mean of 1600. Their band comes within 0.02 eV of that edge at Γ, where the gap counts as direct. Their density-of-states mass, that of one band with both spins which would hold as many carriers as all their valleys do, is 11.8 mₑ. At the edge's own wavevector, the next band of its spin lies 0.15 eV lower. Among the states within 0.1 eV of the edge, that vertical distance is no smaller. The other spin's edge lies about 1.03 eV lower.", "HSE06 puts the valence top at zone-boundary point k = (0.5, 0, −0.5), so the holes' masses may differ from these.", "The gap of these bands, 0.95 eV, is well under HSE06's, 2.95, so their edges may be other states than the real ones, or have other shapes.", "The remaining notes are on the crystal's structure and ground state.", "The crystal's relaxation began in space group P-1 with 12 atoms in the primitive cell, and didn't keep that symmetry.", "The ground state's moments on plutonium are the spins alone, without the orbital moments that spin–orbit coupling brings. The real moments on plutonium, and their order, may be quite different, or they may vanish.", "The magnetic order is undecided, since the lowest states are too close to rank with confidence."], "on_the_method": {"known_error": "We have no test on magnets or on bands as narrow as its electrons' and holes', whose masses depend strongly on the functional, and whose real carriers often hop as small polarons."}}, "run_times": {"this_property": ["r²SCAN+rVV10 single point with band energies, 5 runs (24 atoms, 4×4×4 k-mesh, spin-polarised): from 8.8 min (bands at 42 k-points) to 21 min (bands at 2 k-points) on 32 vCPUs (Intel Xeon), summing to 78 min.", "BoltzTraP2, band interpolation and Boltzmann transport (24 atoms, 10 bands, 42 irreducible k-points): 3 s on 4 vCPUs (AMD EPYC).", "Together these used 42 vCPU-hours."]}}